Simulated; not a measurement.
{"formula": "Ba2La2Cu2Ti2O11", "space_group": "P4/mmm", "property": "infrared spectrum", "method": {"name": "r²SCAN, from the harmonic vibrations at Γ and the Born charges, with those charges from Berry phases, and with the electronic permittivity in HSE06", "program": "dft", "known_error": "In our tests of r²SCAN on 200 measured infrared and Raman lines of 41 crystals, half of the frequencies were within 1.6% and nine in ten within 7%, soft ones worst, but no intensity was compared with a measurement; none of those tests was on a magnet."}, "notes": ["In our tests HSE06's electronic permittivity was 5% below the measured one in MnO, and 7 to 25% below PBEsol+U's in four oxides.", "Only a few kinds of bond are examined in naming a mode's motion, so it may also stretch others.", "The lines are at their harmonic, transverse frequencies. Stability away from Γ wasn't calculated. Intensities are areas, averaged over directions and for a mole of the formula as it's written. A relative one has the largest as 100, and is null where symmetry forbids the line. Brackets give the direction of the field that is absorbed. Only the main shares of the kinetic energy are given.", "The remaining notes are on the crystal's structure and ground state.", "r²SCAN can choose the wrong magnetic order, or give one to a crystal that really has none."], "caution": "Some of these results are doubtful; see the notes after them.", "values": {"infrared_active_lines": 18, "strongest_line_cm-1": 22, "its_intensity_km_per_mol": 4728, "total_intensity_km_per_mol": 23983, "highest_polar_longitudinal_frequency_cm-1": 760, "lines": [{"frequency_cm-1": 22, "symmetry": "Eu (⊥ c)", "relative_intensity": 100, "raman_active": false, "kinetic_energy": "La 62%, O 27%"}, {"frequency_cm-1": 64, "symmetry": "Eg", "relative_intensity": null, "raman_active": true, "kinetic_energy": "Ba 80%"}, {"frequency_cm-1": 70, "symmetry": "Eu (⊥ c)", "relative_intensity": 35, "raman_active": false, "kinetic_energy": "O 44%, La 36%"}, {"frequency_cm-1": 86, "symmetry": "A2u (∥ c)", "relative_intensity": 5, "raman_active": false, "kinetic_energy": "La 43%, O 25%, Cu 17%"}, {"frequency_cm-1": 94, "symmetry": "Eu (⊥ c)", "relative_intensity": 51, "raman_active": false, "kinetic_energy": "Ba 56%, O 28%, La 16%"}, {"frequency_cm-1": 118, "symmetry": "A1g", "relative_intensity": null, "raman_active": true, "kinetic_energy": "Ba 84%"}, {"frequency_cm-1": 122, "symmetry": "A2u (∥ c)", "relative_intensity": 10, "raman_active": false, "kinetic_energy": "Ba 59%, Cu 25%"}, {"frequency_cm-1": 136, "symmetry": "Eg", "relative_intensity": null, "raman_active": true, "kinetic_energy": "Cu 56%, Ti 24%, O 18%"}, {"frequency_cm-1": 139, "symmetry": "A1g", "relative_intensity": null, "raman_active": true, "kinetic_energy": "Cu 88%"}, {"frequency_cm-1": 145, "symmetry": "Eg", "relative_intensity": null, "raman_active": true, "kinetic_energy": "Ti 52%, Ba 18%, O 18%"}, {"frequency_cm-1": 156, "symmetry": "Eu (⊥ c)", "relative_intensity": 56, "raman_active": false, "kinetic_energy": "Ti 63%, La 22%"}, {"frequency_cm-1": 163, "symmetry": "Eu (⊥ c)", "relative_intensity": 1, "raman_active": false, "kinetic_energy": "Cu 37%, La 32%"}, {"frequency_cm-1": 182, "symmetry": "A2u (∥ c)", "relative_intensity": 10, "raman_active": false, "kinetic_energy": "La 57%, O 20%, Ti 17%"}, {"frequency_cm-1": 184, "symmetry": "Eg", "relative_intensity": null, "raman_active": true, "kinetic_energy": "O 85%", "motion": "stretches Ti–O"}, {"frequency_cm-1": 194, "symmetry": "A2u (∥ c)", "relative_intensity": 2, "raman_active": false, "kinetic_energy": "La 51%, Cu 38%"}, {"frequency_cm-1": 213, "symmetry": "B2u", "relative_intensity": null, "raman_active": false, "kinetic_energy": "O 100%"}, {"frequency_cm-1": 225, "symmetry": "A1g", "relative_intensity": null, "raman_active": true, "kinetic_energy": "Ti 51%, O 43%"}, {"frequency_cm-1": 226, "symmetry": "Eu (⊥ c)", "relative_intensity": 0, "raman_active": false, "kinetic_energy": "O 96%"}, {"frequency_cm-1": 265, "symmetry": "B2u", "relative_intensity": null, "raman_active": false, "kinetic_energy": "O 100%"}, {"frequency_cm-1": 269, "symmetry": "Eg", "relative_intensity": null, "raman_active": true, "kinetic_energy": "O 98%"}, {"frequency_cm-1": 287, "symmetry": "B1g", "relative_intensity": null, "raman_active": true, "kinetic_energy": "O 100%"}, {"frequency_cm-1": 297, "symmetry": "Eu (⊥ c)", "relative_intensity": 5, "raman_active": false, "kinetic_energy": "O 99%"}, {"frequency_cm-1": 298, "symmetry": "B1g", "relative_intensity": null, "raman_active": true, "kinetic_energy": "O 100%"}, {"frequency_cm-1": 305, "symmetry": "A2u (∥ c)", "relative_intensity": 58, "raman_active": false, "kinetic_energy": "O 61%, Ti 22%"}, {"frequency_cm-1": 328, "symmetry": "Eu (⊥ c)", "relative_intensity": 41, "raman_active": false, "kinetic_energy": "O 84%, Cu 15%"}, {"frequency_cm-1": 351, "symmetry": "Eg", "relative_intensity": null, "raman_active": true, "kinetic_energy": "O 87%"}, {"frequency_cm-1": 422, "symmetry": "A1g", "relative_intensity": null, "raman_active": true, "kinetic_energy": "O 96%"}, {"frequency_cm-1": 468, "symmetry": "A2u (∥ c)", "relative_intensity": 0, "raman_active": false, "kinetic_energy": "O 85%"}, {"frequency_cm-1": 490, "symmetry": "A1g", "relative_intensity": null, "raman_active": true, "kinetic_energy": "O 81%, Ti 19%"}, {"frequency_cm-1": 511, "symmetry": "Eg", "relative_intensity": null, "raman_active": true, "kinetic_energy": "O 90%"}, {"frequency_cm-1": 513, "symmetry": "Eu (⊥ c)", "relative_intensity": 33, "raman_active": false, "kinetic_energy": "O 89%"}, {"frequency_cm-1": 517, "symmetry": "Eg", "relative_intensity": null, "raman_active": true, "kinetic_energy": "O 99%", "motion": "stretches Ti–O"}, {"frequency_cm-1": 540, "symmetry": "Eu (⊥ c)", "relative_intensity": 39, "raman_active": false, "kinetic_energy": "O 100%", "motion": "stretches Ti–O"}, {"frequency_cm-1": 607, "symmetry": "A2u (∥ c)", "relative_intensity": 56, "raman_active": false, "kinetic_energy": "O 75%, Ti 22%", "motion": "stretches Ti–O"}, {"frequency_cm-1": 691, "symmetry": "A2u (∥ c)", "relative_intensity": 4, "raman_active": false, "kinetic_energy": "O 97%", "motion": "stretches Ti–O"}, {"frequency_cm-1": 747, "symmetry": "A1g", "relative_intensity": null, "raman_active": true, "kinetic_energy": "O 73%, Ti 26%", "motion": "stretches Ti–O"}]}, "structure": {"cell": {"a": 3.926, "c": 15.903}, "sites": [["Ba", "2g", 0, 0, 0.2657], ["La", "1a", 0, 0, 0], ["La", "1b", 0, 0, 0.5], ["Cu", "2h", 0.5, 0.5, 0.3898], ["Ti", "2h", 0.5, 0.5, 0.1274], ["O", "1c", 0.5, 0.5, 0], ["O", "2h", 0.5, 0.5, 0.2429], ["O", "4i", 0, 0.5, 0.1152], ["O", "4i", 0, 0.5, 0.4004]], "relaxed_in": "r²SCAN", "starting_structure": "a calculated one from the Materials Project"}, "ground_state": {"method": "r²SCAN", "program": "dft", "energy_above_hull_meV_per_atom": 0, "magnetic_order": "antiferromagnetic"}, "notes_on_the_results": {"notes": ["Those differ slightly, which adds to the error of any difference between the runs, and can by itself fail a check.", "By symmetry, the optical modes are 6A1g + 2B1g + 8Eg, seen in Raman spectra alone; 8A2u + 10Eu, seen in infrared spectra alone; and 2B2u, seen in neither.", "The Born charges, as means over directions and each element's atoms, are 2.91 for Ba, 4.12 for La, 2.10 for Cu, 6.13 for Ti and −2.77 for O. A line's dipole needn't follow from the mean Born charges, since their principal values run from 1.26 to 2.52 for Cu and from −5.11 to −1.83 for O.", "The polar mode at 22 cm⁻¹ is so soft that a small error in the forces would move it far.", "The remaining notes are on the crystal's structure and ground state.", "Without a U, the gap in r²SCAN of a compound with moments on an open d shell can be several times too narrow."]}, "run_times": {"this_property": ["r²SCAN finite-difference Γ-point phonons with their ground state (38 atoms, 50 k-points, spin-polarised): 7.0 min on 16 vCPUs (AMD EPYC).", "r²SCAN single point with Berry-phase polarisation, 25 runs (38 atoms, 147 k-points, spin-polarised): 12 s to 3.8 min each on 16 vCPUs, summing to 37 min.", "HSE06 single point (38 atoms, 16 k-points, spin-polarised): 31 s on 16 vCPUs (AMD EPYC).", "HSE06 DFPT permittivity and Born charges with their ground state (38 atoms, 16 k-points, further k-points of its own for the field's response, spin-polarised): 13 min on 32 vCPUs (Intel Xeon).", "r²SCAN finite-difference Γ-point phonons with their ground state (38 atoms, 196 k-points, spin-polarised): 2.7 h on 16 vCPUs (Intel Xeon).", "Together these used 62 vCPU-hours."]}}